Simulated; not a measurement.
{"formula": "BaZnSn2F8", "space_group": "P-1", "property": "Seebeck coefficient against doping and temperature", "of": {"carriers": "holes"}, "method": {"name": "Boltzmann equation at a constant relaxation time, on r²SCAN's bands with spin–orbit coupling and without rVV10", "program": "The DFT code and BoltzTraP2 26.3.1", "known_error": "In our only tests with gaps over 1 eV in r²SCAN, on three oxides and TiCoSb, whose gaps reach 2.2 eV, it fell short of all 14 measured coefficients, typically by a third."}, "notes": ["BoltzTraP2 interpolated the bands from 407 k-points that symmetry leaves distinct, and misses further points near the edges by about 1 meV.", "Each mass is that of one parabolic band with as many holes and the same conductivity or Seebeck coefficient.", "While one sign of carrier conducts, the coefficient depends on how the relaxation time changes with energy, and not on its length. The second set of values has scattering in proportion to the density of states, which in doped crystals missed measurements by more, nearly always falling short, and sometimes had the wrong sign.", "The highest power factor is sought among the dopings of 10¹⁷ to 10²¹ per cm³ that give the coefficient the carriers' own sign, and leave the Fermi level within 0.5 eV of the gap.", "Doping only moves the Fermi level in the static crystal's bands, which is crude at 10²¹ per cm³. Phonon drag and polarons are left out, and whether the crystal can be so doped or so heated isn't calculated.", "The remaining notes are on the crystal's structure and ground state.", "The gap of a halide in r²SCAN+rVV10 is typically 25 to 35% too narrow, by our tests."], "caution": "Some of these results are doubtful; see the notes after them.", "values": {"net_doping_per_cm3": [1e+18, 1e+19, 1e+20, 1e+21], "seebeck_coefficient_microvolt_per_K": {"300 K": [659, 461, 264, 82], "600 K": [724, 526, 328, 134], "900 K": [756, 558, 360, 162]}, "seebeck_coefficient_with_scattering_by_density_of_states_microvolt_per_K": {"300 K": [634, 436, 242, 69], "600 K": [702, 504, 307, 114], "900 K": [738, 539, 341, 146]}, "seebeck_coefficient_by_axis_microvolt_per_K": {"best conducting": {"300 K": [660, 461, 264, 83], "600 K": [724, 526, 328, 134], "900 K": [756, 558, 360, 161]}, "second": {"300 K": [659, 461, 264, 79], "600 K": [719, 521, 322, 126], "900 K": [750, 552, 354, 155]}, "third": {"300 K": [651, 453, 256, 90], "600 K": [739, 541, 345, 166], "900 K": [791, 593, 395, 204]}}, "conductivity_over_relaxation_time_1e18_per_ohm_m_s": {"300 K": [0.014, 0.14, 1.3, 12], "600 K": [0.012, 0.12, 1.2, 11], "900 K": [0.011, 0.11, 1.1, 10]}, "conductivity_over_relaxation_time_by_axis_1e18_per_ohm_m_s": {"best conducting": {"300 K": [0.032, 0.32, 3.2, 30], "600 K": [0.029, 0.29, 2.9, 27], "900 K": [0.027, 0.27, 2.6, 25]}, "second": {"300 K": [0.0073, 0.073, 0.72, 6.7], "600 K": [0.0066, 0.065, 0.65, 5.9], "900 K": [0.0057, 0.057, 0.57, 5.2]}, "third": {"300 K": [0.0012, 0.012, 0.12, 0.98], "600 K": [0.0011, 0.011, 0.11, 1.1], "900 K": [0.0011, 0.011, 0.11, 1.1]}}, "fermi_level_below_the_valence_band_top_eV": {"300 K": [-0.14, -0.08, -0.02, 0.09], "600 K": [-0.33, -0.21, -0.08, 0.07], "900 K": [-0.53, -0.35, -0.17, 0.04]}, "conductivity_mass_in_electron_masses": {"300 K": [2.1, 2.1, 2.1, 2.3], "600 K": [2.3, 2.3, 2.3, 2.5], "900 K": [2.5, 2.5, 2.5, 2.7]}, "seebeck_mass_in_electron_masses": {"300 K": [3.6, 3.6, 3.5, 2.9], "600 K": [3.0, 3.0, 2.9, 2.6], "900 K": [2.6, 2.6, 2.5, 2.3]}, "highest_power_factor_over_relaxation_time_1e10_W_per_m_K2_s": {"300 K": 12, "600 K": 22, "900 K": 27}, "doping_at_that_power_factor_per_cm3": {"300 K": 3e+20, "600 K": 6e+20, "900 K": 8e+20}, "seebeck_coefficient_at_that_power_factor_microvolt_per_K": {"300 K": 166, "600 K": 174, "900 K": 182}, "gap_of_these_bands_eV": 3.89}, "structure": {"cell": {"a": 4.446, "b": 6.038, "c": 7.099, "alpha": 93.69, "beta": 75.26, "gamma": 91.35}, "sites": [["Ba", "1a", 0, 0, 0], ["Zn", "1b", 0, 0, 0.5], ["Sn", "2i", 0.3939, 0.5768, 0.2871], ["F", "2i", 0.0586, 0.766, 0.6608], ["F", "2i", 0.0573, 0.2865, 0.7211], ["F", "2i", 0.4212, 0.9409, 0.3227], ["F", "2i", 0.4898, 0.2873, 1.0001]], "relaxed_in": "r²SCAN+rVV10", "starting_structure": "a calculated one from the Alexandria database"}, "ground_state": {"method": "r²SCAN+rVV10", "program": "dft", "energy_above_hull_meV_per_atom": 74, "magnetic_order": "none"}, "notes_on_the_results": {"notes": ["The bands have a gap of 3.89 eV, against a gap of 3.91 eV without spin–orbit coupling.", "Within 0.3 eV of their top, the valence bands have maxima at the zone-boundary point k = (0.5, −0.5, 0) (one valley). Here k is in the reciprocal axes of the conventional cell. Valleys with a barrier of under 15 meV between them count as one.", "The values without an axis are for grains of all orientations side by side. In so low a symmetry the axes are the conductivity's principal ones, which are found anew at each doping and temperature. It can conduct under 5% as well along the third as it does at best, so the coefficient there is of little use.", "The remaining notes are on the crystal's structure and ground state.", "The crystal's relaxation moved far from the starting structure."]}, "run_times": {"this_property": ["r²SCAN single point (12 atoms, 54 k-points): 11 s on 4 vCPUs (AMD EPYC).", "r²SCAN single point (12 atoms, 224 k-points): 10 s on 16 vCPUs (AMD EPYC).", "r²SCAN single point with band energies (12 atoms, 54 k-points, bands at 195 k-points): 9 s on 16 vCPUs (AMD EPYC).", "r²SCAN single point with band energies (12 atoms, 54 k-points, bands at 37 k-points): 13 s on 4 vCPUs (AMD EPYC).", "r²SCAN+SOC single point with band energies, 3 runs (12 atoms, 54 k-points): from 26 s (bands at 32 k-points) to 95 s (bands at 297 k-points) on 16 vCPUs (Intel Xeon), summing to 2.6 min.", "BoltzTraP2, band interpolation and Boltzmann transport (12 atoms, 5 bands, 407 irreducible k-points): 9 s on 4 vCPUs (AMD EPYC).", "BoltzTraP2, band interpolation and search for valleys (12 atoms, 5 bands, 407 irreducible k-points): 6 s on 4 vCPUs (AMD EPYC).", "Together these used 50 vCPU-minutes."]}}